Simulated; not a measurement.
{"formula": "Mg5Ag5Ga2", "space_group": "C2/m", "property": "plasma frequency and Fermi velocity", "method": {"name": "r²SCAN", "program": "The DFT code and BoltzTraP2 26.3.1", "known_error": "In our tests on 28 metals, its plasma frequencies missed the measured ones by 13% in the median and were mostly too high, most of all in the magnets Fe and FeSn, at 1.7 and 2.6 times the measured."}, "notes": ["BoltzTraP2 interpolated the bands from 1990 irreducible k-points. The sums over the Fermi surface are at 300 K, without spin–orbit coupling. The plasma frequency is Drude's, unscreened. All electrons are taken to have one mean free path λ, which isn't calculated. Correlations that make electrons heavier are left out."], "structure": {"cell": {"a": 13.488, "b": 3.58, "c": 10.326, "beta": 120.18}, "sites": [["Mg", "2a", 0, 0, 0], ["Mg", "4i", 0.0943, 0, 0.7506], ["Mg", "4i", 0.1603, 0, 0.499], ["Ag", "2d", 0, 0.5, 0.5], ["Ag", "4i", 0.237, 0, 0.2535], ["Ag", "4i", 0.4317, 0, 0.7512], ["Ga", "4i", 0.3251, 0, 0.9928]], "relaxed_in": "r²SCAN", "starting_structure": "a calculated one from the Alexandria database"}, "values": {"plasma_frequency_eV": 6.06, "rms_fermi_velocity_1e5_m_per_s": 9.85, "resistivity_times_mean_free_path_1e-16_ohm_m2": 14.1, "lowest_plasma_frequency_eV": 5.48, "highest_plasma_frequency_eV": 6.41, "resistivity_times_mean_free_path_along_best_axis_1e-16_ohm_m2": 13.0, "resistivity_times_mean_free_path_along_worst_axis_1e-16_ohm_m2": 17.1}, "ground_state": {"method": "r²SCAN", "program": "dft", "energy_above_hull_meV_per_atom": 44, "magnetic_order": "none"}, "notes_on_the_results": {"notes": ["The plasma frequency is 6.41 eV along b, 6.26 at 4° from c and 5.48 at 4° from the normal to the bc plane, with a root mean square of 6.06. On their own k-mesh, these sums have 0.26 states per eV and atom at the Fermi level.", "The resistivity times λ is 17.1 × 10⁻¹⁶ Ω m² at 3° from the normal to the bc plane and 13.0 across that direction, with a harmonic mean of 14.1."]}, "run_times": {"this_property": ["r²SCAN single point with band energies, 8 runs (12 atoms, 225 k-points): from 10 s (bands at 111 k-points) to 28 s (bands at 765 k-points) on 16 vCPUs (AMD EPYC), summing to 2.9 min.", "BoltzTraP2, band interpolation and Boltzmann transport, 4 runs (12 atoms): from 13 s (6 bands, 264 irreducible k-points) to 28 s (6 bands, 1,990 irreducible k-points) on 4 vCPUs (Intel Xeon), summing to 73 s.", "Together these used 51 vCPU-minutes."]}}